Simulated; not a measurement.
{"fragment": "CH3C", "formula": "C2H3", "face": "ZrSi₂(021)", "about": "Part of a network of reactions for the thermal atomic layer deposition of ZrSi2 on itself. The slab was cut from the crystal at rev-vdW-DF2's lattice (a = 3.698, b = 14.789, c = 3.674 Å), and is 8.9 Å thick, with its lowest 56% of atoms held and Si outermost. In rev-vdW-DF2 it had the lowest surface energy, by only 2.8%, of 36 endings of 9 low-index faces that aren't polar, each in its smallest cell, at chemical potentials midway between those of the film's equilibria with its two neighbouring solids. In rev-vdW-DF2's tests of this slab with Cl, CO and an adatom, a finer k-mesh than the energies' moved an energy of adsorption by up to 0.02 eV (1.3%), a wider cell (where the site was the same) by 0.03 eV (2.3%), and more held layers by 0.10 eV (7.1%), where the percentages are of those energies' mean size. By rev-vdW-DF2's static energies this ending would take up more Si even at the film's Si-poor limit, so a lone fragment here binds to a face that would probably be partly covered.", "method": "Plane-wave PAW DFT. rev-vdW-DF2 made the structures and vibrations, from starts that learned potentials proposed, and r²SCAN+rVV10, optB88-vdW and RPBE are single points on those structures. optB88-vdW is close kin to rev-vdW-DF2, so their agreement shows little, and RPBE has no dispersion, so it binds large fragments too weakly. A star marks what is adsorbed. Each fragment is alone in its cell on a clean face, where a film that grows is crowded and rough. Energies are electronic, with no zero-point energy unless they say so. The slab is Zr18Si36, with its lowest 30 atoms held, in a cell of 0.92 nm² by 25 Å, with a dipole correction. Its k-mesh is 2×2 shifted for structures and 3×3 for energies, which are extrapolated from a Gaussian smearing of 0.2 eV. Each energy had a search for lower electronic states. rev-vdW-DF2's also tested for a magnet, and the other methods have spin only where it found one. Free molecules and solids were relaxed in rev-vdW-DF2 too, in cells and meshes of their own, and each method has one cutoff for them and the slab. Atoms count as bonded within 1.22 times the sum of their covalent radii plus 0.1 Å, and hollows of different stacking aren't told apart. Wavenumbers are with the slab held still, so by the reduced mass the stretch of a bond to one of its atoms is too low, by up to about half where that atom is much the lighter.", "search": "The learned potential PET-MAD relaxed 40 starts, which were made by docking it at random sites. It then tried 16 changes to the lowest. Another learned potential relaxed 96 more starts. DFT relaxed 5 of the proposed structures.", "known_errors": ["Against 9 binding energies of H, O and small molecules on Ru, Rh and Ir, derived from measurements, the mean absolute error was 0.33 eV (29% of the mean size) in rev-vdW-DF2, 0.49 (43%) in r²SCAN+rVV10, 0.33 (29%) in optB88-vdW and 0.29 (25%) in RPBE. In rev-vdW-DF2, all of them were too strong. RPBE's error is mostly that of NH₃ and two alkanes, which it binds too weakly or not at all. In rev-vdW-DF2, 7 differences between them of over 0.2 eV (0.61 on average) were 25% off, and 100% had the right sign. So rev-vdW-DF2 missed our pass mark (0.2 eV and 25%, with differences under 50% off and 85% right in sign). Trends between faces are barely tested. No measured case had a halogen, a precursor or a large ligand, or was on Mo or a compound.", "A random 75 early fragments were searched again, about three times as hard and from another seed. In rev-vdW-DF2 that found a state over 0.1 eV lower (3% of a mean formation energy) in 6 of them, by at most 0.8 eV. The larger ones among them had had about 50 to 65 starts on PET-MAD, where later ones have 112."], "formation_energy_eV": {"reaction": "2 CH4(g) → CH3C* + 2.5 H2(g)", "rev-vdW-DF2": 1.46, "r²SCAN+rVV10": 1.62, "optB88-vdW": 1.47, "RPBE": 2.09, "range": "0.63 eV, 38% of their mean size (0.16 eV without RPBE)", "signs": "agree"}, "in_rev-vdW-DF2": {"bonded": "C to 2 Si and 2 Zr", "bonds_to_the_slab_Å": {"C1–Si(s)": [1.89, 1.93], "C1–Zr(s)": [2.56, 2.57]}, "own_bonds_Å": {"C1–C2": 1.55, "C2–H3": 1.1, "C2–H4": 1.1, "C2–H5": 1.1}, "bader_charge_e": -1.69, "bader_charges_e": {"C1": -1.75, "C2": 0.04, "H3": 0.01, "H4": -0.01, "H5": 0.01}, "work_function_eV": {"clean": 4.95, "with_it": 4.56}, "d_band_centre_of_the_bonded_atoms_when_clean_eV": 1.29, "largest_move_of_a_slab_atom_Å": 0.15, "wavenumbers_cm-1": "39 104 204 305 312 589 945 993 1029 1356 1423 1433 2910 2970 2990", "poses_and_their_eV_above_it_on_the_structures_mesh": [["C to 2 Si and 2 Zr", 0.0], ["C to 2 Si and 2 Zr", 0.08], ["C to 1 Si and 2 Zr", 0.49]], "structure_Å": "C1 0.00 0.00 0.41; C2 -0.12 0.08 1.96; H3 -0.11 1.13 2.30; H4 0.72 -0.43 2.47; H5 -1.05 -0.38 2.31; Zr(s) 1.29 1.40 -1.30; Zr(s) -0.82 -1.73 -1.30; Si(s) -1.41 0.94 -0.44; Si(s) 1.57 -1.06 0.03"}, "run_times": ["a search for a fragment's poses with the learned potential PET-MAD (59 atoms): 135 s on 16 vCPUs (Intel Xeon).", "relaxations with a learned potential, and not DFT (59 atoms): 11 s on one shared H100.", "rev-vdW-DF2 relaxation of a slab, 6 runs (54 to 59 atoms): 18 to 240 s each on 16 vCPUs (AMD EPYC, Intel Xeon).", "rev-vdW-DF2 single point on a slab, with a search for lower electronic states, 3 runs (54 to 59 atoms): 11 to 253 s each on 16 vCPUs (AMD EPYC, Intel Xeon).", "r²SCAN+rVV10 single point on a slab, with a search for lower electronic states, 2 runs (54 to 59 atoms): 57 to 105 s each on 16 vCPUs (AMD EPYC, Intel Xeon).", "optB88-vdW single point on a slab, with a search for lower electronic states, 2 runs (54 to 59 atoms): 36 to 50 s each on 16 vCPUs (Intel Xeon).", "RPBE single point on a slab, with a search for lower electronic states, 2 runs (54 to 59 atoms): 14 to 16 s each on 16 vCPUs (AMD EPYC).", "rev-vdW-DF2 force constants of an adsorbate by finite differences in the DFT code (59 atoms): 444 s on 16 vCPUs (AMD EPYC)."]}